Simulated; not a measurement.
{"formula": "VNi4Ir", "space_group": "C2/m", "property": "Mössbauer parameters", "of": {"nucleus": "193Ir"}, "method": {"name": "r²SCAN", "program": "dft", "known_error": "These runs use the DFT code's usual PAW data, as the ground state did."}, "notes": ["The hyperfine field rests on the calculated magnetic order, leaves out its orbital and dipolar parts, which can be as large, and isn't given as a value. It has hardly been tested at this nucleus, and may be several times off.", "Spin–orbit coupling is left out, which can move the gradients at and beside Ir. In our tests it moved some heavy elements' by next to nothing, and Bi's in Bi₂Se₃ by over half.", "The gradients are those of the magnetic state, whose order, uneven filling of the orbitals or slight distortion can give a site a gradient or an asymmetry that the structure's symmetry forbids."], "caution": "The crystal's structure or ground state is in some doubt; see the notes after the results.", "structure": {"cell": {"a": 4.427, "b": 7.523, "c": 4.391, "beta": 110.02}, "sites": [["V", "2a", 0, 0, 0], ["Ni", "4g", 0, 0.3321, 0], ["Ni", "4h", 0, 0.1668, 0.5], ["Ir", "2d", 0, 0.5, 0.5]], "relaxed_in": "r²SCAN", "starting_structure": "a calculated one from the Alexandria database"}, "values": {"sites": {"Ir": {"isomer_shift_mm_per_s": 1.37, "quadrupole_splitting_mm_per_s": 1.4, "Vzz_1e21_V_per_m2": 8.59, "asymmetry": 0.59, "Vzz_axis": "towards a neighbouring V", "contact_hyperfine_field_T": null}}}, "ground_state": {"method": "r²SCAN", "program": "dft", "energy_above_hull_meV_per_atom": 60, "magnetic_order": "ferrimagnetic", "kind_of_order_is_decided_in_this_method": false}, "notes_on_the_results": {"notes": ["The parameters are for atoms at rest. Velocities are for the γ ray of 73 keV. The splitting has the sign of eQVzz, for the ground level's tabulated quadrupole moment Q of +751 mb (Stone, IAEA, INDC(NDS)-0833, 2021).", "At Ir the calculation gives a contact hyperfine field of −9.2 T, counted as positive along the crystal's net spin moment.", "By Löwdin's projections in the DFT code, Ir's d orbitals hold 8.02 electrons, and dxy + dx²−y² − (dxz + dyz)/2 − dz² is −0.01, with z along the axis of Vzz. These counts move charge from anions to cations, so they compare only between sites with like neighbours, and to about 0.03 electron. A positive imbalance makes Vzz more positive, but uneven p orbitals, which aren't counted, often outweigh it.", "The isomer shift is against Ir metal, from the density at the nucleus by a straight line that is fitted to the measured shifts of 7 sites. So few sites make the known error itself unsure, and five of them are complex ions, which we calculated in salts of our own choice.", "The remaining notes are on the crystal's structure and ground state.", "The magnetic order is undecided, since the lowest states are too close to rank with confidence. DFT often gives a metal weak moments that the real one lacks, so this one's may not be real.", "Spin–orbit coupling takes the ground state's largest spin moment from 0.44 to 0.25 μB."]}, "run_times": {"this_property": ["r²SCAN single point with electric field gradients (6 atoms, 6,144 k-points, spin-polarised): 4.0 min on 16 vCPUs (Intel Xeon).", "r²SCAN single point with electric field gradients on a coarser k-mesh as a check (6 atoms, 2,592 k-points, spin-polarised): 2.2 min on 16 vCPUs (Intel Xeon).", "r²SCAN single point (6 atoms, 1,452 k-points, spin-polarised): 58 s on 16 vCPUs (AMD EPYC).", "Together these used 1.9 vCPU-hours."]}}